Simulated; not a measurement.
{"formula": "BaLa2O4", "space_group": "Fd-3m", "property": "point defect", "of": {"defect": "Zr on La's site"}, "method": {"name": "DD-RSH-CAM supercell at one k-point, with the atoms held where r²SCAN left them after a search in PBEsol, and corrected for its size", "program": "VASP 6.6.1, with our DFT code for the band gap and the permittivities, and pydefect 0.10.1 for the correction", "known_error": "Seventeen donors' levels were 0.19 eV from measured ones on average, but the six deeper than 0.1 eV were 0.4 off and the worst 1.7."}, "notes": ["Charges from +1 to −1 were calculated, in a supercell of 56 atoms whose images lie 10.5 Å apart. There, at one mean-value k-point, away from Γ, VASP relaxed nine defect structures with PBEsol, and then, with r²SCAN, the best at each charge that the defect held. A relaxation stops, often at its first step in the second functional, once it is predicted to gain under 4 meV more in the first or 8 meV in the second, and that gain is counted. One that runs out of steps may have up to 50 meV left. The size correction (after Kumagai and Oba) uses a static permittivity of 18.3.", "Only the nearest neighbours are listed, so longer bonds may be left out.", "In our tests on nine oxides of Zn, Cd or main-group metals, DD-RSH-CAM's gap was always wider than the measured one, by 0.7 eV on average. So this gap may be too wide, and levels may lie nearer one edge or both than is given.", "The remaining notes are on the crystal's structure and ground state.", "The gap in r²SCAN is typically 20 to 30% too narrow, by our tests."], "caution": "Some of these results are doubtful; see the notes after them.", "structure": {"origin_choice": 2, "cell": {"a": 10.492}, "sites": [["Ba", "8a", 0.125, 0.125, 0.125], ["La", "16d", 0.5, 0.5, 0.5], ["O", "32e", 0.2679, 0.2679, 0.2679]], "relaxed_in": "r²SCAN", "starting_structure": "a calculated one from the Materials Project"}, "values": {"host_band_gap_eV": 6.2, "stable_charges": [1, 0], "further_charges_may_be_stable": true, "transition_levels": [{"charges": "+1/0", "above_valence_band_eV": null, "below_conduction_band_eV": null}]}, "ground_state": {"method": "r²SCAN", "program": "our DFT code", "energy_above_hull_meV_per_atom": 22, "magnetic_order": "none"}, "notes_on_the_results": {"notes": ["VASP then ran DD-RSH-CAM on two of the defect's structures and on the perfect cell, with the atoms held. Those are the states that were stable in r²SCAN or might become so, with any other spin that lay lowest in PBEsol but that neither of the two could hold, and the hybrid hasn't tested any other charge. The valence-band top is the perfect cell's highest level, moved by r²SCAN's step from its k-point to the true top, and the gap of 6.2 eV is DD-RSH-CAM's by our DFT code. DD-RSH-CAM's share of exact exchange falls from 100% at short range to 27% at long range, which is the inverse of the crystal's electronic permittivity, and is half way between at 0.4 Å.", "As the Fermi level rises through the gap, the defect's charge goes from +1 to 0. (+1/0) isn't settled: at a charge of 0, the search for a trapped electron found only one that has at most a quarter of its orbital on any one atom, and whose depth this method can't give. Such a carrier can still be a small polaron that one atom shares with its neighbours. By r²SCAN or r²SCAN+rVV10, with the self-interaction taken out, most that we examined had over two thirds of their orbital on seven atoms. It isn't known whether the defect can turn negative.", "Counting from the valence-band top, the study from r²SCAN's energies, in HSE06's gap of 4.8 eV, has (+1/0) not settled.", "At a charge of +1, it has 6 O at 2.16 Å, where La had 6 O at 2.45 Å.", "In DD-RSH-CAM some of the charge is in a band at a charge of 0, so that state is left out.", "Where Zr has a partly filled d or f shell, its levels are less sure, since its structures and spins come from semilocal functionals, and a hybrid too can misplace such a shell. Much of the conduction-band bottom lies on La, whose 4f levels r²SCAN misplaces, so the defect's levels are less sure than usual. At a charge of −1 the extra electrons spread widely from each of the search's usual starting structures that settled in PBEsol, whose conduction band lies too low. So three distorted starting structures were relaxed again at a k-point where that band lies 0.69 eV higher. The lowest structure that kept those electrons localised gave no such state back at the usual k-point, with its atoms held. A DX centre isn't ruled out.", "These further numbers aren't settled. A state at a charge of 0 isn't counted, since some of the charge is in a band. If it is counted, then by DD-RSH-CAM's own states, at +1 and 0, (+1/0) lies 0.15 eV below the conduction-band bottom. The energy of an electron in a wide orbital depends on the cell. At its one k-point, the perfect crystal's lowest empty level lies 0.53 eV above the conduction-band bottom, and the electron gains up to 0.45 eV by exchange with itself.", "The remaining notes are on the crystal's structure and ground state.", "The crystal lies 22 meV per atom above another structure of this formula, one from the Materials Project in space group Pnma."]}, "run_times": {"this_property": ["Our DFT code, r²SCAN DFPT permittivity and Born charges with their ground state (14 atoms, 3×3×3 k-mesh, further k-points of its own for the field's response): 31 s on 4 vCPUs (AMD EPYC).", "Our DFT code, RPA@r²SCAN dielectric matrix at one q-point with its ground state (14 atoms, 4 k-points, 1,204 empty bands, 150 eV screening cutoff): 38 s on 16 vCPUs (Intel Xeon).", "Our DFT code, DD-RSH-CAM single point (14 atoms, 16 k-points): 22 s on 16 vCPUs (AMD EPYC).", "Our DFT code, DD-RSH-CAM's screened stand-in single point with band energies (14 atoms, 16 k-points, bands at 1 k-point): 17 s on 16 vCPUs (AMD EPYC).", "Our DFT code, r²SCAN single point (14 atoms, 3×3×3 k-mesh): 4 s on 4 vCPUs (Intel Xeon 6975P-C).", "Our DFT code, HSE06 single point with band energies (14 atoms, 16 k-points, bands at 1 k-point): 26 s on 16 vCPUs (AMD EPYC).", "Our DFT code, r²SCAN single point with band energies (14 atoms, 4×4×4 k-mesh, bands at 4 k-points): 9 s on 4 vCPUs (AMD EPYC).", "Our DFT code, r²SCAN DFPT Γ-point phonons, permittivity and Born charges with their ground state (14 atoms, 3×3×3 k-mesh, further k-points of its own for the field's response): 16 s on 16 vCPUs (AMD EPYC).", "pydefect, finite-size charge corrections, 17 runs: 2 to 5 s each on 4 vCPUs, summing to 44 s.", "Its runs, timed or not, include those on the perfect crystal, and the semilocal search for the defect's structures."]}}